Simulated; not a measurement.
{"formula": "C12H24N2O2", "space_group": "P2_1/c", "property": "band gap under pressure", "method": {"name": "r²SCAN+rVV10, from cells of slightly less and more volume with the shape and atoms relaxed, at 0 K", "program": "dft", "known_error": "In our tests of r²SCAN on nine mostly stiff crystals without moments, the gap's dE/d ln V was on average 1.0 eV from the measured one and its dE/dP 7 meV per GPa, though a soft crystal's error per GPa can be many times that."}, "notes": ["Its molecules, chains or layers are only weakly bound to one another, so the modulus, and any slope per GPa, is rough.", "The remaining notes are on the crystal's structure and ground state.", "In a crystal of molecules, the gap in r²SCAN+rVV10 was typically 35 to 45% narrower than by G₀W₀ in our tests."], "structure": {"cell": {"a": 10.945, "b": 7.54, "c": 7.219, "beta": 100.16}, "sites": [["C", "4e", 0.0568, 0.0404, 0.4697], ["C", "4e", 0.1932, 0.0171, 0.2373], ["C", "4e", 0.2277, 0.597, 0.5798], ["C", "4e", 0.3157, 0.029, 0.374], ["C", "4e", 0.3538, 0.5227, 0.5523], ["C", "4e", 0.4119, 0.0591, 0.2444], ["H", "4e", 0.0151, 0.5565, 0.7068], ["H", "4e", 0.0381, 0.1803, 0.4313], ["H", "4e", 0.1179, 0.7214, 0.3745], ["H", "4e", 0.1342, 0.0369, 0.5885], ["H", "4e", 0.1678, 0.1505, 0.1794], ["H", "4e", 0.2392, 0.7334, 0.6349], ["H", "4e", 0.3175, 0.1328, 0.4798], ["H", "4e", 0.3327, 0.5975, 0.9485], ["H", "4e", 0.3372, 0.0773, 0.9409], ["H", "4e", 0.4123, 0.6248, 0.5056], ["H", "4e", 0.4286, 0.2011, 0.2298], ["H", "4e", 0.5014, 0.4998, 0.8028], ["O", "4e", 0.1361, 0.595, 0.416], ["N", "4e", 0.0904, 0.561, 0.8132]], "relaxed_in": "r²SCAN+rVV10", "starting_structure": "a measured one from the Crystallography Open Database"}, "values": {"gap_slope_with_pressure_meV_per_GPa": 255, "gap_slope_with_log_volume_eV": -3.43, "least_direct_gap_slope_with_log_volume_eV": -3.42, "hydrostatic_bulk_modulus_GPa": 13.4}, "ground_state": {"method": "r²SCAN+rVV10", "program": "dft", "energy_above_hull_meV_per_atom": 113, "band_gap_eV": 5.16, "magnetic_order": "none"}, "notes_on_the_results": {"notes": ["With 2% less and more volume (steps of 0.02 in ln V), and the shape and atoms relaxed, the pressure changes by +0.29 and −0.24 GPa, which is a bulk modulus of 13.4 GPa. Each 1% of volume changes a by 0.26%, b by 0.70% and c by 0.05%, and the angles too.", "The r²SCAN+rVV10 gap changes by +69 meV when squeezed and by −68 meV when stretched, so dE/d ln V is −3.43 eV and dE/dP is 255.0 meV per GPa.", "The least direct gap changes by +69 meV when squeezed and by −68 meV when stretched, so its dE/d ln V is −3.42 eV and its dE/dP is 254.6 meV per GPa.", "The remaining notes are on the crystal's structure and ground state.", "Its volume ends 6% smaller than in the measured structure from which it began. The calculation leaves out thermal and zero-point expansion."]}, "run_times": {"this_property": ["r²SCAN+rVV10 relaxation in a fixed cell, 9 runs (80 atoms, 75 k-points): from 22 s (1 step) to 1.7 min (8 steps) on 16 vCPUs (Intel Xeon), summing to 9.1 min.", "r²SCAN+rVV10 single point with band energies, 3 runs (80 atoms): from 9 s to 30 s (both of those: 24 k-points, bands at 45 k-points) on 16 vCPUs, summing to 68 s.", "Together these used 2.7 vCPU-hours."]}}